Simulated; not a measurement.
{"formula": "CrCo5", "space_group": "Cm", "property": "orbital make-up of the electronic states", "method": {"name": "r²SCAN, with Löwdin's projections of the states", "program": "our DFT code", "known_error": "In our tests on 61 crystals, our DFT code and VASP agreed within 0.05 eV on a centre and 1 point on a share nine times in ten, but another choice of orbitals often changes a share by 10 to 60% of itself, and typically moves a centre by 0.1 eV, or by 0.3 for an early metal's d and 0.7 for a metal's p."}, "notes": ["Our DFT code projects the states on free atoms' orbitals, made orthogonal by Löwdin's method, and our own script averages over energy, so counts and shares are approximate.", "A shell's centre is the mean energy of the middle 80% of its filled states, over all its element's atoms, and its marks are the means around their 10% and 90% points. Its count includes its share of the bonds, so a formally empty shell has one too.", "Energies are from the Fermi level, and states are counted down to −12 eV, or −17 for Cr 3d. A shell may have gaps between its marks, so its centre is a mean and needn't be a level. Weight in a distant band can pull a mark far out, and the centre too.", "Densities of states are of both spins, and are converged to about 5%, except beside narrow peaks and in dips. Those at the Fermi level are averaged over about 0.1 eV, so beside a steep edge they take in its tail.", "The rest of the states lies in shells that aren't named, such as most elements' outer s, or in no orbital, as between the atoms. Most metals' empty p shells aren't projected on, so their neighbours' counts and shares take in part of that weight.", "The remaining notes are on the crystal's structure and ground state.", "r²SCAN puts the magnetic metals Cr, Fe and Co too low in energy beside many of their compounds, so one that has been made can seem unstable, most of all where that element is among its competing phases.", "r²SCAN can give a metal moments that are too large, or that the real one lacks, and can choose the wrong order."], "structure": {"cell": {"a": 9.075, "b": 2.524, "c": 5.9, "beta": 104.65}, "sites": [["Cr", "2a", 0, 0, 0], ["Co", "2a", 0.0524, 0, 0.6053], ["Co", "2a", 0.3297, 0, 0.6619], ["Co", "2a", 0.3842, 0, 0.2775], ["Co", "2a", 0.6659, 0, 0.3358], ["Co", "2a", 0.7216, 0, 0.9382]], "relaxed_in": "r²SCAN", "starting_structure": "a calculated one from the Alexandria database"}, "values": {"filled_shells": {"Cr 3d": {"electrons_per_atom": 5.1, "centre_eV": -2.7, "lower_mark_eV": -4.8, "upper_mark_eV": -0.5}, "Co 3d": {"electrons_per_atom": 7.8, "centre_eV": -2.68, "lower_mark_eV": -4.7, "upper_mark_eV": -0.8}}, "states_at_the_fermi_level_per_eV_per_atom": 0.88, "mean_states_per_eV_per_atom_in_ranges_from_the_fermi_level": {"−1.5 to 0 eV": 1.28, "−0.3 to 0 eV": 0.89, "0 to 0.3 eV": 0.9, "0 to 1.5 eV": 1.31}, "shares_at_the_fermi_level_percent": {"Co 3d": 69, "Cr 3d": 21, "the rest": 10}, "states_at_the_fermi_level_per_eV_per_atom_of_its_element": {"Cr 3d": 1.1, "Co 3d": 0.73}}, "ground_state": {"method": "r²SCAN", "program": "our DFT code", "energy_above_hull_meV_per_atom": 175, "magnetic_order": "ferrimagnetic"}, "notes_on_the_results": {"notes": ["Within 1.5 eV of the Fermi level the density of states, per eV and atom and averaged over about 0.1 eV, is highest (2.22) at +1.20 eV. It stays above half of that from +0.58 to +1.43 eV. Within 1.5 eV of the Fermi level it is lowest (0.70) at the upper end of that range.", "The remaining notes are on the crystal's structure and ground state.", "Another structure of this formula, one from Alexandria in space group Amm2, lies 9 meV per atom below the crystal."]}, "run_times": {"this_property": ["Our DFT code, r²SCAN single point with density of states (6 atoms, 1,350 k-points, 8,748-point k-mesh for the density of states, spin-polarised): 4.8 min on 16 vCPUs (Intel Xeon)."]}}